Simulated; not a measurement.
{"formula": "BaSrCl4", "space_group": "R-3m", "property": "band gap", "method": {"name": "HSE06, without phonons or spin–orbit coupling, but for the values that name the coupling", "program": "dft"}, "notes": ["Coordinates of k are in the reciprocal axes of the conventional cell."], "values": {"band_gap_eV": 6.71, "gap_type": "indirect", "valence_top_at": "zone-boundary point k = (0, 0.5, 1)", "conduction_bottom_at": "Γ", "least_direct_gap_eV": 6.77, "least_direct_gap_at": "zone-boundary point k = (0, 0.5, 1)", "band_gap_with_spin_orbit_eV": 6.71}, "structure": {"cell": {"a": 5.043, "c": 24.612}, "sites": [["Ba", "3a", 0, 0, 0], ["Sr", "3b", 0, 0, 0.5], ["Cl", "6c", 0, 0, 0.1286], ["Cl", "6c", 0, 0, 0.3787]], "relaxed_in": "r²SCAN+rVV10", "starting_structure": "a calculated one from the Alexandria database"}, "ground_state": {"method": "r²SCAN+rVV10", "program": "dft", "energy_above_hull_meV_per_atom": 22, "band_gap_eV": 5.83, "magnetic_order": "none"}, "notes_on_the_results": {"notes": ["Spin–orbit coupling doesn't change the gap in r²SCAN on this structure, and so is taken not to change HSE06's."], "on_the_method": {"known_error": "In our tests on 19 halides to which it gave over 6 eV, HSE06 was 2 eV narrower than the measured gap on average."}}, "run_times": {"this_property": ["HSE06 single point with band energies (6 atoms, 32 k-points, bands at 1 k-point): 6 s on 16 vCPUs (Intel Xeon).", "r²SCAN single point, 2 runs (6 atoms): 5 s (64 k-points) and 8 s (256 k-points) on 4 vCPUs (Intel Xeon).", "r²SCAN single point with band energies, 2 runs (6 atoms, 64 k-points): 5 s (bands at 5 k-points) and 6 s (bands at 35 k-points) on 4 vCPUs (Intel Xeon).", "r²SCAN+SOC single point with band energies (6 atoms, 64 k-points, with a search for the band edges over many further k-points): 8 s on 16 vCPUs (Intel Xeon).", "Together these used 5.3 vCPU-minutes.", "Of these, the runs added for a study of the band edges with spin–orbit coupling (methods run: r²SCAN, r²SCAN+SOC) used 3.7 vCPU-minutes.", "A calculation may also rest on runs that weren't added for it."]}}